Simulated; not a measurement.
{"formula": "NbCoIrZn", "space_group": "F-43m", "property": "relaxed structure and formation energy", "method": {"name": "r²SCAN", "program": "dft", "known_error": "On magnetic metals in our tests, it missed measured formation enthalpies by 0.08 eV per atom and volumes by 2% on average. Its competing phases and elements may have used any of our builds. Put on one zero, their energies agreed within 0.13 meV per atom in nine of ten, but about one magnetic run in fifty ended in another state."}, "notes": ["A learned potential took the relaxation's first steps, and DFT finished it. No distortion of lower symmetry was looked for, except any that an order of spins or orbitals brings, so the crystal may be unstable against one.", "The values with spin–orbit coupling rest on a further run, with no atom moved and the spins started along c. All the others leave it out.", "The hull is built from a list of measured and predicted phases of these elements, in the same method. Most of those were relaxed by a learned potential and then loosely by DFT, which in a few left the potential's cell as it was.", "In our tests the cohesive energies of 22 transition metals missed by 0.4 eV per atom on average, and a compound carries its elements' errors in proportion.", "The states at the Fermi level are averaged over about 0.1 eV.", "Our list of phases has no other structure of this formula, so none was compared.", "r²SCAN puts the magnetic metals Cr, Fe and Co too low in energy beside many of their compounds, so one that has been made can seem unstable, most of all where that element is among its competing phases. In our tests, the formation energies of CoSb, Co₂P, Zr₂Co, HfCo₂, FeGe, FeSi and Cr₃Si lay about 0.1 to 0.2 eV per atom above measured ones, but those of Pt's alloys with Cr or Fe (CrPt₃, FePt, FePt₃ and Fe₃Pt) lay about as far below.", "r²SCAN can give a metal moments that are too large, or that the real one lacks, and can choose the wrong order."], "caution": "Some of these results are doubtful; see the notes after them.", "structure": {"cell": {"a": 6.098}, "sites": [["Nb", "4a", 0, 0, 0], ["Co", "4c", 0.25, 0.25, 0.25], ["Ir", "4d", 0.75, 0.75, 0.75], ["Zn", "4b", 0.5, 0.5, 0.5]], "relaxed_in": "r²SCAN", "before_relaxation": {"source": "a calculated one from the Alexandria database", "space_group": "I-4m2", "cell": {"a": 4.01, "c": 7.079}, "sites": [["Nb", "2a", 0, 0, 0], ["Co", "2c", 0, 0.5, 0.25], ["Ir", "2d", 0, 0.5, 0.75], ["Zn", "2b", 0, 0, 0.5]]}}, "values": {"formation_energy_eV_per_atom": -0.393, "energy_above_hull_meV_per_atom": 0, "cohesive_energy_eV_per_atom": 5.33, "band_gap_eV": 0.0, "states_at_fermi_level_per_eV_per_atom": 0.33, "unenhanced_sommerfeld_coefficient_mJ_per_K2_per_mol_of_atoms": 0.78, "density_g_per_cm3": 11.99, "volume_Å3_per_atom": 14.17, "magnetic_order": "antiferromagnetic", "kind_of_order_is_decided_in_this_method": true, "net_moment_μB_per_formula_unit": 0.0, "formation_energy_with_spin_orbit_eV_per_atom": -0.388, "band_gap_with_spin_orbit_eV": 0.0, "states_at_fermi_level_with_spin_orbit_per_eV_per_atom": 0.34, "dimensions_of_bonding": 3, "is_polar": false, "nearest_neighbours_Å": {"Co–Zn": 2.64, "Nb–Co": 2.64, "Nb–Ir": 2.64}, "neighbours": {"Nb": "4 Co at 2.64 Å, 4 Ir at 2.64 Å and 6 Zn at 3.05 Å", "Co": "4 Nb at 2.64 Å, 4 Zn at 2.64 Å and 6 Ir at 3.05 Å", "Ir": "4 Nb at 2.64 Å, 4 Zn at 2.64 Å and 6 Co at 3.05 Å", "Zn": "4 Co at 2.64 Å, 4 Ir at 2.64 Å and 6 Nb at 3.05 Å"}, "lowest_mixture_of_other_formulas": [{"formula": "NbCo2Zn", "space_group": "Fm-3m", "share_of_atoms": 0.5, "formation_energy_eV_per_atom": -0.182, "structure_is_from": "the Materials Project"}, {"formula": "NbIr2Zn", "space_group": "I4/mmm", "share_of_atoms": 0.5, "formation_energy_eV_per_atom": -0.572, "structure_is_from": "Alexandria"}], "energy_above_that_mixture_meV_per_atom": -16}, "notes_on_the_results": {"notes": ["The crystal's relaxation moved far from the starting structure.", "The crystal's relaxation began in space group I-4m2 with 4 atoms in the primitive cell, and ended within 0.03 Å of the higher symmetry of space group F-43m.", "The formation energy is relative to bcc Nb, ferromagnetic fcc Co (lower in r²SCAN than its usual form), fcc Ir and hcp Zn."]}, "run_times": {"relaxation_and_ground_state": ["The learned potential PET-OMat, first guess at the structure, which DFT may not use (4 atoms): 9 s on 4 vCPUs (Intel Xeon).", "r²SCAN single point, 13 runs: from 6 s (4 atoms, 9×9×9 k-mesh, light settings) to 41 s (8 atoms, 768 k-points, spin-polarised) on 4 vCPUs (AMD EPYC), summing to 3.9 min.", "r²SCAN single point, 2 runs (spin-polarised, light settings): 15 s (8 atoms, 500 k-points) and 16 s (16 atoms, 256 k-points) on 16 vCPUs (AMD EPYC).", "r²SCAN relaxation, 3 runs (4 atoms, spin-polarised): from 23 s (9×9×9 k-mesh, 5 steps) to 35 s (800 k-points, 8 steps) on 4 vCPUs (AMD EPYC), summing to 89 s.", "r²SCAN relaxation, 2 runs (spin-polarised): 10 s (4 atoms, 16×16×16 k-mesh, 3 steps) and 17 s (8 atoms, 360 k-points, 6 steps) on 16 vCPUs (AMD EPYC).", "r²SCAN single point with band energies (8 atoms, 768 k-points, bands at 193 k-points, spin-polarised): 24 s on 16 vCPUs (AMD EPYC).", "r²SCAN single point with density of states (8 atoms, 245 k-points, 1,960-point k-mesh for the density of states, spin-polarised): 15 s on 16 vCPUs (AMD EPYC).", "r²SCAN+SOC single point with density of states (8 atoms, 245 k-points, 1,960-point k-mesh for the density of states): 41 s on 16 vCPUs (AMD EPYC).", "Together these used 59 vCPU-minutes."]}}